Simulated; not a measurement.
{"formula": "Li3Cr2(PO4)2F2", "space_group": "P-1", "property": "relaxed structure and formation energy", "method": {"name": "r²SCAN+U (U = 1 eV on Cr)", "program": "dft", "known_error": "On oxides and halides with a U in our tests, it missed measured formation enthalpies by 0.03 eV per atom and volumes by 1% on average. Its competing phases and elements may have used any of our builds. Put on one zero, their energies agreed within 0.13 meV per atom in nine of ten, but about one magnetic run in fifty ended in another state."}, "notes": ["A learned potential took the relaxation's first steps, and DFT finished it. No distortion of lower symmetry was looked for, except any that an order of spins or orbitals brings, so the crystal may be unstable against one.", "The hull is built from a list of measured and predicted phases of these elements, in the same method. Most of those were relaxed by a learned potential and then loosely by DFT, which in a few left the potential's cell as it was.", "The energies of the metals with a U, and of O₂, F₂ and Cl₂, each have a shift that is fitted to measured formation enthalpies.", "In our tests on fluorides of Cr and Co, the method favoured the metal's higher valence by about 0.2 eV per metal atom, which bears on the energy above the hull.", "A label such as Li1 counts that element's sites, in the structure's order.", "The formation energy is relative to bcc Li, Cr's fitted energy, black P (measured enthalpies usually start from red P or else from white P, which lies higher), O₂'s fitted energy and F₂'s fitted energy.", "Our list of phases has no other structure of this formula, so none was compared.", "The relaxed crystal is itself among the listed phases, one from the Materials Project.", "In our tests on oxides, the gap in r²SCAN with a U missed measured ones by 0.5 eV on average, and was about as often too wide as too narrow.", "r²SCAN+U can choose the wrong magnetic order, or give one to a crystal that really has none."], "caution": "Some of these results are doubtful; see the notes after them.", "structure": {"cell": {"a": 5.2, "b": 5.206, "c": 7.439, "alpha": 105.88, "beta": 107.12, "gamma": 97.45}, "sites": [["Li", "1a", 0, 0, 0], ["Li", "2i", 0.4156, 0.2604, 0.3518], ["Cr", "1c", 0, 0.5, 0], ["Cr", "1g", 0, 0.5, 0.5], ["P", "2i", 0.3644, 0.1752, 0.7386], ["O", "2i", 0.2046, 0.2467, 0.8823], ["O", "2i", 0.2532, 0.879, 0.598], ["O", "2i", 0.3287, 0.8097, 0.1459], ["O", "2i", 0.3502, 0.3733, 0.6153], ["F", "2i", 0.0879, 0.3327, 0.2044]], "relaxed_in": "r²SCAN+U (U = 1 eV on Cr)", "before_relaxation": {"source": "a calculated one from the Materials Project", "space_group": "P-1", "cell": {"a": 5.272, "b": 5.293, "c": 7.56, "alpha": 105.85, "beta": 106.82, "gamma": 97.47}, "sites": [["Li", "1a", 0, 0, 0], ["Li", "2i", 0.4154, 0.2594, 0.352], ["Cr", "1c", 0, 0.5, 0], ["Cr", "1g", 0, 0.5, 0.5], ["P", "2i", 0.3651, 0.1766, 0.7395], ["O", "2i", 0.2047, 0.2468, 0.882], ["O", "2i", 0.2568, 0.8824, 0.6021], ["O", "2i", 0.3299, 0.8073, 0.1462], ["O", "2i", 0.3507, 0.3728, 0.6166], ["F", "2i", 0.0862, 0.3334, 0.205]]}}, "values": {"formation_energy_eV_per_atom": -2.611, "energy_above_hull_meV_per_atom": 36, "band_gap_eV": 1.19, "gap_is_direct": false, "least_direct_gap_eV": 1.25, "density_g_per_cm3": 3.25, "volume_Å3_per_atom": 10.6, "magnetic_order": "ferromagnetic", "kind_of_order_is_decided_in_this_method": true, "net_moment_μB_per_formula_unit": 7.0, "dimensions_of_bonding": 3, "is_polar": false, "nearest_neighbours_Å": {"P–O": 1.53, "Li–F": 1.86, "Cr–F": 1.92, "Cr–O": 1.98}, "neighbours": {"Li1": "2 F at 1.86 Å (180° apart) and 4 O (2 at 2.09 and 2 at 2.24 Å) [LiF₂O₄ octahedron, angles 77 to 103°]", "Li2": "1 F at 1.88 Å and 4 O (3 at 1.93 to 2.04 and 1 at 2.33 Å)", "Cr1": "2 F at 1.92 Å and 4 O at 1.98 Å [CrF₂O₄ octahedron, angles 83 to 97°]", "Cr2": "4 O (2 at 2.03 and 2 at 2.05 Å) and 2 F at 2.33 Å [CrO₄F₂ octahedron, uneven bonds, angles 82 to 98°]", "P": "4 O (1 at 1.53, 1 at 1.54 and 2 at 1.55 Å)", "O1 and O2": "1 P at 1.53 to 1.54 Å, 1 Cr at 1.98 to 2.03 Å and 1 Li at 1.93 to 2.09 Å", "O3": "1 P at 1.55 Å, 1 Cr at 1.98 Å (P–O–Cr 133°) and 2 Li at 2.24 and 2.33 Å", "O4": "1 P at 1.55 Å, 2 Li at 2.03 and 2.04 Å and 1 Cr at 2.05 Å", "F": "2 Li at 1.86 and 1.88 Å and 2 Cr at 1.92 and 2.33 Å"}, "shortest_distances_of_other_pairs_Å": {"Li–Cr": 2.6, "Li–Li": 2.67, "Cr–Cr": 3.72}, "lowest_mixture_of_other_formulas": [{"formula": "LiCr(PO4)F", "space_group": "P-1", "share_of_atoms": 0.69, "formation_energy_eV_per_atom": -2.671, "structure_is_from": "the Materials Project"}, {"formula": "Li3PO4", "space_group": "Pmn2_1", "share_of_atoms": 0.157, "formation_energy_eV_per_atom": -2.662, "structure_is_from": "the Materials Project"}, {"formula": "Cr2O3", "space_group": "R-3c", "share_of_atoms": 0.078, "formation_energy_eV_per_atom": -2.375, "structure_is_from": "the Materials Project"}, {"formula": "LiF", "space_group": "Fm-3m", "share_of_atoms": 0.063, "formation_energy_eV_per_atom": -3.182, "structure_is_from": "the Materials Project"}, {"formula": "P", "share_of_atoms": 0.012}], "energy_above_that_mixture_meV_per_atom": 36}, "notes_on_the_results": {"notes": ["Through its 4 O and 2 F, Li1 shares faces with 2 Cr, edges with 2 Li, and corners with 2 Cr and 4 P. Through its 4 O and 1 F, Li2 shares edges with 2 Li, 2 Cr and 1 P, and corners with 2 Cr and 2 P. Through its 4 O and 2 F, Cr1 shares faces with 2 Li, and corners with 4 Li, 2 Cr (Cr–F–Cr 121°) and 4 P. Through its 4 O and 2 F, Cr2 shares edges with 4 Li, and corners with 2 Li, 2 Cr (Cr–F–Cr 121°) and 4 P. Through its 4 O, P shares an edge with 1 Li, and corners with 4 Li and 4 Cr.", "Occupations of the d shells' natural orbitals, out of 1 for each spin, with U = 1 eV on Cr: Cr1, majority 0.98 × 3, 0.29, 0.27 and minority 0.22, 0.20, 0.09, 0.08 × 2; Cr2, majority 0.99 × 2, 0.98, 0.95, 0.21 and minority 0.15, 0.07, 0.06, 0.04, 0.03.", "The electrons with a U may settle in several states, and this is the lowest that a search found in this cell.", "The band gap is indirect, from the zone-boundary point k = (0, 0.5, −0.5) to the zone-boundary point k = (0.5, −0.5, 0). Both edges of the gap belong to the majority spin. The least direct gap within one spin lies at the zone-boundary point k = (0.5, 0.5, −0.5). Here k is in the reciprocal axes of the conventional cell."]}, "run_times": {"relaxation_and_ground_state": ["The learned potential PET-OMat, first guess at the structure, which DFT may not use (17 atoms): 11 s on 4 vCPUs (AMD EPYC).", "r²SCAN+U single point, 15 runs (spin-polarised): from 9 s (17 atoms, 45 k-points, light settings) to 79 s (17 atoms, 384 k-points) on 4 vCPUs, summing to 5.7 min.", "r²SCAN+U single point, 12 runs (spin-polarised): from 8 s (34 atoms, 24 k-points, light settings) to 2.1 min (68 atoms, 96 k-points) on 16 vCPUs (AMD EPYC), summing to 6.7 min.", "r²SCAN+U search for the lowest filling of the orbitals, 2 runs (17 atoms, 18 k-points, spin-polarised, light settings): 8 to 11 s each on 4 vCPUs.", "r²SCAN+U relaxation, 2 runs (spin-polarised): 14 s (34 atoms, 30 k-points, 6 steps) and 19 s (17 atoms, 60 k-points, 8 steps) on 16 vCPUs (AMD EPYC).", "r²SCAN+U single point with band energies, 2 runs (17 atoms, 384 k-points, spin-polarised): 33 s (bands at 202 k-points) and 36 s (bands at 76 k-points) on 16 vCPUs (AMD EPYC).", "Together these used 2.7 vCPU-hours."]}}